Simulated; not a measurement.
{"formula": "Y4Ni11In20", "space_group": "C2/m", "property": "plasma frequency and Fermi velocity", "method": {"name": "r²SCAN", "program": "The DFT code and BoltzTraP2 26.3.1", "known_error": "In our tests on 28 metals, its plasma frequencies missed the measured ones by 13% in the median and were mostly too high, most of all in the magnets Fe and FeSn, at 1.7 and 2.6 times the measured."}, "notes": ["BoltzTraP2 interpolated the bands from 4912 irreducible k-points. The sums over the Fermi surface are at 300 K, without spin–orbit coupling. The plasma frequency is Drude's, unscreened. All electrons are taken to have one mean free path λ, which isn't calculated. Correlations that make electrons heavier are left out."], "values": {"plasma_frequency_eV": 3.36, "rms_fermi_velocity_1e5_m_per_s": 4.68, "resistivity_times_mean_free_path_1e-16_ohm_m2": 21.4, "lowest_plasma_frequency_eV": 1.86, "highest_plasma_frequency_eV": 5.1, "resistivity_times_mean_free_path_along_best_axis_1e-16_ohm_m2": 9.56, "resistivity_times_mean_free_path_along_worst_axis_1e-16_ohm_m2": 63.2}, "structure": {"cell": {"a": 22.503, "b": 4.311, "c": 16.522, "beta": 124.69}, "sites": [["Y", "4i", 0.2718, 0, 0.6753], ["Y", "4i", 0.3818, 0, 0.1684], ["Ni", "2a", 0, 0, 0], ["Ni", "4i", 0.0056, 0, 0.694], ["Ni", "4i", 0.1525, 0, 0.3791], ["Ni", "4i", 0.2482, 0, 0.8838], ["Ni", "4i", 0.3657, 0, 0.3982], ["Ni", "4i", 0.4774, 0, 0.9001], ["In", "4i", 0.0405, 0, 0.8781], ["In", "4i", 0.1024, 0, 0.4917], ["In", "4i", 0.1107, 0, 0.1903], ["In", "4i", 0.1278, 0, 0.6961], ["In", "4i", 0.2037, 0, 0.0024], ["In", "4i", 0.2543, 0, 0.2096], ["In", "4i", 0.2977, 0, 0.4969], ["In", "4i", 0.3857, 0, 0.9489], ["In", "4i", 0.4364, 0, 0.71], ["In", "4i", 0.4906, 0, 0.405]], "relaxed_in": "r²SCAN", "starting_structure": "a measured one from the Crystallography Open Database"}, "ground_state": {"method": "r²SCAN", "program": "dft", "energy_above_hull_meV_per_atom": 11, "magnetic_order": "none"}, "notes_on_the_results": {"notes": ["The plasma frequency is 5.10 eV along b, 2.08 at 16° from c and 1.86 at 16° from the normal to the bc plane, with a root mean square of 3.36. On their own k-mesh, these sums have 0.37 states per eV and atom at the Fermi level.", "The resistivity times λ is 9.56 × 10⁻¹⁶ Ω m² along b, 50.8 at 14° from the normal to the ab plane and 63.2 at 14° from a, with a harmonic mean of 21.4."]}, "run_times": {"this_property": ["r²SCAN single point with band energies, 24 runs (35 atoms, 81 k-points): from 33 s (bands at 40 k-points) to 4.1 min (bands at 417 k-points) on 16 vCPUs (AMD EPYC), summing to 65 min.", "BoltzTraP2, band interpolation and Boltzmann transport, 5 runs (35 atoms, 17 bands): from 3 s (40 irreducible k-points) to 20 s (1,667 irreducible k-points) on 4 vCPUs (AMD EPYC), summing to 34 s.", "BoltzTraP2, band interpolation and Boltzmann transport (35 atoms, 17 bands, 4,912 irreducible k-points): 59 s on 32 vCPUs (AMD EPYC).", "Together these used 18 vCPU-hours."]}}